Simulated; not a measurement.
{"formula": "LaPd4Bi", "space_group": "F-43m", "property": "optical response and colour of a metal", "method": {"name": "r²SCAN", "program": "dft", "known_error": "In our tests on 21 metals, its reflectance near 633 nm missed the measured one by 4 percentage points in the median, but by 19 to 28 in copper, TiN and AuAl₂, and in an earlier test by 38 in VN."}, "notes": ["The spectrum is that of independent particles, without local fields or spin–orbit coupling. The free electrons' damping isn't calculated, but taken as 0.1 eV. The transitions between bands are smeared by 0.1 eV, and their lifetimes, which would smooth peaks and dips, are left out.", "A reflectance is a flat surface's at normal incidence, and the colour is that of its mirror reflection in daylight. They and ε are means over polarisations. The film is free-standing and has that mean ε, and the sunlight is AM1.5G. The sphere is far smaller than the wavelength, and a value for a range is a mean over photon energy. The dip is the lowest clear local minimum from 390 to 750 nm, and its place is only rough.", "These are the figures of the magnetic order that is given, and can change much with that order. The plasma energy and colour can be far off if the moments are false. r²SCAN misplaces the f levels of La, so the transitions from or to them are unreliable.", "The lowest plasmon is taken as the first energy at which ε₁ rises through zero with an ε₂ under 2, or under 5 if that zero is sharp. The strongest peak of energy loss can lie far higher. Over 8 eV ε₁ often grazes zero, so the plasmon can be many eV wide, and another zero could have counted. Its energy hasn't been tested against measurement."], "caution": "The crystal's structure or ground state is in some doubt; see the notes after the results.", "structure": {"cell": {"a": 7.766}, "sites": [["La", "4a", 0, 0, 0], ["Pd", "16e", 0.625, 0.625, 0.625], ["Bi", "4c", 0.25, 0.25, 0.25]], "relaxed_in": "r²SCAN", "starting_structure": "a calculated one from the Alexandria database"}, "values": {"unscreened_plasma_energy_of_free_electrons_eV": 3.07, "lowest_plasmon_eV": 9.42, "interband_onset_eV": null, "reflectance_percent": {"450 nm": 52, "550 nm": 51, "633 nm": 51, "650 nm": 50}, "permittivity_at_633_nm": {"ε1": 3.2, "ε2": 20}, "dip_in_reflectance": {"wavelength_nm": 570, "reflectance_percent": 49}, "interband_ε2": {"0.5 eV": 65, "0.75 eV": 23, "1 eV": 41, "1.25 eV": 32, "1.5 eV": 24, "2 eV": 20, "3 eV": 15, "5 eV": 8.1}, "colour_CIELAB": {"L*": 77, "a*": -1, "b*": 0, "C*": 1}, "sunlight_absorbed_by_an_opaque_piece_percent": 44, "daylight_through_a_10_nm_film_percent": 23, "absorption_of_a_small_sphere_in_water_um2_per_um3": {"400 to 700 nm": 14, "700 to 1350 nm": 5.2}, "mean_interband_ε2_from_800_to_2500_nm": 34}, "ground_state": {"method": "r²SCAN", "program": "dft", "energy_above_hull_meV_per_atom": 104, "magnetic_order": "ferromagnetic", "kind_of_order_is_decided_in_this_method": false}, "notes_on_the_results": {"notes": ["The mean ε₁ first rises through zero at 0.77 eV, but with an ε₂ of 25 that is too damped to count as a plasmon. The lowest zero that is sharp, or has little loss, is the plasmon at 9.42 eV.", "Up to 8 eV, the mean ε₂ of the transitions between bands has a local peak of 42 at 1.1 eV. It is already over 1 at 0.3 eV, the lowest energy that is looked at, so no onset is given. A clear window, in which it stays under 1 just above the plasmon, is looked for only where the plasmon lies under 5 eV.", "The absorption of a small sphere of it in water has no strong, clear peak between 0.5 and 5 eV, but rises to 66 μm² per μm³ by 5 eV. The sphere's plasmon needs ε₁ near −3.5 and a small ε₂.", "The remaining notes are on the crystal's structure and ground state.", "The magnetic order is undecided, since the lowest states are too close to rank with confidence. DFT often gives a metal weak moments that the real one lacks, so this one's may not be real.", "The moments vanish in a run with spin–orbit coupling, so the magnetic order that is given may exist only without it."]}, "run_times": {"this_property": ["r²SCAN single point with independent-particle optics (6 atoms, 9×9×9 k-mesh, 117 bands, k·p interpolation between the k-points, spin-polarised): 3.4 min on 4 vCPUs (Intel Xeon)."]}}